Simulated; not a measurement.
{"formula": "C10H14N2O2S", "space_group": "P-1", "property": "relaxed structure and formation energy", "method": {"name": "r²SCAN+rVV10", "program": "dft", "known_error": "On molecular and organic crystals with hydrogen in our tests, none with a Hubbard U, it put 14 formation energies 0.1 eV per atom below their measured enthalpies, and made volumes 5% too small, on average. Its competing phases and elements may have used any of our builds. Put on one zero, their energies agreed within 0.13 meV per atom in nine of ten, but about one magnetic run in fifty ended in another state."}, "notes": ["The hull is built from a list of measured and predicted phases of these elements, in the same method. Most of those were relaxed by a learned potential and then loosely by DFT, which in a few left the potential's cell as it was.", "The formation energy leaves out zero-point energy, which matters with so much hydrogen, and in our tests those of compounds rich in N–H bonds lay 0.06 to 0.19 eV per atom below their measured enthalpies.", "The cohesive energy is relative to free atoms, and not to free molecules.", "An organic compound can lie far above the hull and still keep, since its bonds change only over high barriers.", "The groups are judged by their atoms' distances, and leave out bonds to metals.", "A label such as C1 counts that element's sites, in the structure's order.", "The formation energy is relative to graphite, H₂ molecules, O₂ molecules, N₂ molecules and orthorhombic S₈.", "Our list of phases has no other structure of this formula, so none was compared.", "In a crystal of molecules, the gap in r²SCAN+rVV10 was typically 35 to 45% narrower than by G₀W₀ in our tests."], "values": {"formation_energy_eV_per_atom": -0.161, "energy_above_hull_meV_per_atom": 225, "cohesive_energy_eV_per_atom": 4.58, "band_gap_eV": 3.88, "gap_is_direct": true, "least_direct_gap_eV": 3.88, "density_g_per_cm3": 1.37, "volume_Å3_per_atom": 9.47, "magnetic_order": "none", "covalent_groups_of_non_metals_per_formula_unit": {"C10H14N2O2S": 1}, "dimensions_of_bonding": 0, "is_polar": false, "nearest_neighbours_Å": {"H–N": 1.03, "C–H": 1.08, "C–N": 1.28, "C–C": 1.39, "O–S": 1.43}, "neighbours": {"C1, C3, C4 and C8": "1 H at 1.08 to 1.09 Å and 2 C at 1.39 to 1.40 Å (C–C–C 119 to 121°)", "C2": "2 C at 1.39 Å (121° apart) and 1 S at 1.75 Å", "C5": "1 N at 1.28 Å and 2 C at 1.49 Å", "C6": "3 C (2 at 1.40 and 1 at 1.50 Å)", "C7, C9 and C10": "3 H at 1.09 to 1.10 Å and 1 C at 1.49 to 1.50 Å", "H1": "1 N at 1.03 Å, facing 1 O at 2.04 Å (N–H···O 162°)", "H2, H3, H4, H5, H6, H7, H8, H9, H10, H11, H12, H13 and H14": "1 C at 1.08 to 1.10 Å", "O1 and O2": "1 S at 1.43 to 1.45 Å", "N1": "1 H at 1.03 Å, 1 N at 1.39 Å and 1 S at 1.66 Å (N–N–S 112°)", "N2": "1 C at 1.28 Å and 1 N at 1.39 Å (C–N–N 116°)", "S": "2 O at 1.43 and 1.45 Å (119° apart), 1 N at 1.66 Å and 1 C at 1.75 Å"}, "lowest_mixture_of_other_formulas": [{"formula": "(NH4)2S", "space_group": "Fm-3m", "share_of_atoms": 0.379, "formation_energy_eV_per_atom": -0.377, "structure_is_from": "OQMD"}, {"formula": "C", "share_of_atoms": 0.328}, {"formula": "H2O", "space_group": "R-3", "share_of_atoms": 0.207, "formation_energy_eV_per_atom": -1.067, "structure_is_from": "the Materials Project"}, {"formula": "CH4", "space_group": "I-43m", "share_of_atoms": 0.086, "formation_energy_eV_per_atom": -0.258, "structure_is_from": "the Materials Project"}], "energy_above_that_mixture_meV_per_atom": 225}, "structure": {"cell": {"a": 8.029, "b": 8.129, "c": 9.824, "alpha": 76.89, "beta": 76.97, "gamma": 62.7}, "sites": [["C", "2i", -0.0143, 0.2325, 0.4473], ["C", "2i", 0.0055, 0.328, 0.3124], ["C", "2i", 0.1129, 0.1948, 0.5379], ["C", "2i", 0.1507, 0.3847, 0.2669], ["C", "2i", 0.2347, 0.9234, 0.0694], ["C", "2i", 0.2601, 0.2502, 0.4946], ["C", "2i", 0.321, 0.9807, 0.9264], ["C", "2i", 0.2767, 0.3456, 0.3584], ["C", "2i", 0.3273, 0.7265, 0.1375], ["C", "2i", 0.3996, 0.2078, 0.5909], ["H", "2i", 0.08, 0.2722, 0.0029], ["H", "2i", 0.1267, 0.8128, 0.5201], ["H", "2i", 0.098, 0.1184, 0.6425], ["H", "2i", 0.1655, 0.4569, 0.1607], ["H", "2i", 0.2212, 0.0263, 0.8511], ["H", "2i", 0.2445, 0.7029, 0.2377], ["H", "2i", 0.3441, 0.6308, 0.0676], ["H", "2i", 0.3538, 0.0976, 0.9254], ["H", "2i", 0.3299, 0.2826, 0.6821], ["H", "2i", 0.4504, 0.8648, 0.8894], ["H", "2i", 0.3923, 0.3862, 0.3237], ["H", "2i", 0.4698, 0.693, 0.1549], ["H", "2i", 0.4876, 0.7518, 0.4639], ["H", "2i", 0.5363, 0.9413, 0.3683], ["O", "2i", 0.1883, 0.4551, 0.8935], ["O", "2i", 0.2874, 0.6928, 0.7393], ["N", "2i", -0.0034, 0.2173, 0.0734], ["N", "2i", 0.083, 0.0331, 0.1384], ["S", "2i", 0.1396, 0.6384, 0.8101]], "relaxed_in": "r²SCAN+rVV10", "before_relaxation": {"source": "a measured one from the Crystallography Open Database", "space_group": "P-1", "cell": {"a": 8.115, "b": 8.271, "c": 10.035, "alpha": 76.28, "beta": 79.13, "gamma": 61.79}, "sites": [["C", "2i", 0.0159, 0.2444, 0.4482], ["C", "2i", 0.0393, 0.3197, 0.311], ["C", "2i", 0.1427, 0.2154, 0.5362], ["C", "2i", 0.1881, 0.3624, 0.2625], ["C", "2i", 0.2351, 0.9284, 0.0654], ["C", "2i", 0.2933, 0.2576, 0.4903], ["C", "2i", 0.3021, 0.9874, 0.9222], ["C", "2i", 0.3137, 0.331, 0.3512], ["C", "2i", 0.3339, 0.728, 0.1289], ["C", "2i", 0.4317, 0.2266, 0.5851], ["H", "2i", 0.078, 0.267, 0.029], ["H", "2i", 0.0852, 0.7865, 0.5191], ["H", "2i", 0.127, 0.1653, 0.6305], ["H", "2i", 0.2031, 0.4131, 0.1682], ["H", "2i", 0.2061, 0.0291, 0.8629], ["H", "2i", 0.2772, 0.709, 0.2193], ["H", "2i", 0.3252, 0.653, 0.0747], ["H", "2i", 0.3322, 0.0858, 0.9205], ["H", "2i", 0.3666, 0.2861, 0.6623], ["H", "2i", 0.4106, 0.8849, 0.8918], ["H", "2i", 0.4161, 0.3596, 0.3176], ["H", "2i", 0.4623, 0.6947, 0.1332], ["H", "2i", 0.4856, 0.7228, 0.4626], ["H", "2i", 0.4979, 0.9032, 0.3845], ["O", "2i", 0.1755, 0.4563, 0.8853], ["O", "2i", 0.2564, 0.6966, 0.7336], ["N", "2i", 0.0061, 0.223, 0.0792], ["N", "2i", 0.0996, 0.0343, 0.1403], ["S", "2i", 0.1168, 0.6416, 0.8059]]}}, "measured": ["Measured at 173 K: a = 8.115 Å, b = 8.271 Å, c = 10.035 Å, α = 76.28°, β = 79.13° and γ = 61.79° (Ojala et al., Acta Crystallographica C, 1998; COD 2006964). The relaxed volume is 4.3% smaller. In the measured cell, the relaxed fractional coordinates put the farthest atom 0.52 Å from its measured place."], "notes_on_the_results": {"notes": ["DFT reaches this structure both by itself and after a learned potential has taken the relaxation's first steps. No distortion of lower symmetry was looked for, except any that an order of spins or orbitals brings, so the crystal may be unstable against one.", "The strongest bonds, judged by their lengths, form separate C₁₀H₁₄O₂N₂S groups, and the shortest contact between those is H–O at 2.04 Å. Between atoms other than H it is O–N at 3.03 Å.", "No moments survive from a start with parallel spins.", "The band gap is direct, at the zone-boundary point k = (0.5, 0, 0). Here k is in the reciprocal axes of the conventional cell."]}, "run_times": {"relaxation_and_ground_state": ["The learned potential PET-MAD, first guess at the structure, which DFT may not use (58 atoms): 25 s on 4 vCPUs (Intel Xeon).", "r²SCAN+rVV10 single point, 2 runs (58 atoms, 18 k-points, spin-polarised): 13 s each on 16 vCPUs (AMD EPYC).", "r²SCAN+rVV10 relaxation, 3 runs (58 atoms): from 22 s (80 k-points, 2 steps) to 37 s (18 k-points, 17 steps) on 16 vCPUs (AMD EPYC), summing to 89 s.", "r²SCAN+rVV10 single point with band energies, 2 runs (58 atoms, 18 k-points): 17 s (bands at 54 k-points) and 30 s (bands at 98 k-points) on 16 vCPUs (AMD EPYC).", "Together these used 45 vCPU-minutes."]}}